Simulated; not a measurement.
{"formula": "CsLiTiF6", "space_group": "Pbcn", "property": "electric field gradients and quadrupole couplings", "method": {"name": "r²SCAN", "program": "dft", "known_error": "In our tests on 74 crystals, 83 quadrupole couplings of various elements lay typically 10% from the measured ones, and within 25% four times in five, though small ones can be far off."}, "notes": ["The gradients are for atoms at rest. Vzz is the tensor's principal value of largest size. A coupling is the size of eQVzz/h, for the isotope's tabulated quadrupole moment Q (Stone, IAEA, INDC(NDS)-0833, 2021). A site's number counts its element's sites in the structure's order.", "The remaining notes are on the crystal's structure and ground state.", "The gap of a halide in r²SCAN is typically 25 to 35% too narrow, by our tests."], "caution": "Some of these results are doubtful; see the notes after them.", "structure": {"cell": {"a": 9.207, "b": 11.963, "c": 10.184}, "sites": [["Cs", "4c", 0, 0.1263, 0.25], ["Cs", "4c", 0, 0.696, 0.25], ["Li", "8d", 0.1818, 0.388, 0.0746], ["Ti", "8d", 0.2242, 0.3926, 0.4301], ["F", "8d", 0.0207, 0.3728, 0.4376], ["F", "8d", 0.0764, 0.0984, 0.9197], ["F", "8d", 0.206, 0.4578, 0.8832], ["F", "8d", 0.2177, 0.3427, 0.2551], ["F", "8d", 0.2237, 0.4517, 0.6021], ["F", "8d", 0.2427, 0.248, 0.5005]], "relaxed_in": "r²SCAN", "starting_structure": "a measured one from the Crystallography Open Database"}, "values": {"sites": {"Cs1": {"Vzz_1e21_V_per_m2": -2.82, "asymmetry": 0.35, "isotope": "133Cs", "quadrupole_coupling_size_MHz": 0.234, "highest_NQR_line_MHz": 0.05}, "Cs2": {"Vzz_1e21_V_per_m2": 2.45, "asymmetry": 0.6, "isotope": "133Cs", "quadrupole_coupling_size_MHz": 0.204, "highest_NQR_line_MHz": 0.042}, "Li": {"Vzz_1e21_V_per_m2": -0.049, "asymmetry": 0.91, "isotope": "7Li", "quadrupole_coupling_size_MHz": 0.048, "highest_NQR_line_MHz": 0.027}, "Ti": {"Vzz_1e21_V_per_m2": 1.16, "asymmetry": 0.78, "Vzz_axis": "at 89° to its shortest bond (to F)", "isotope": "49Ti", "quadrupole_coupling_size_MHz": 6.96, "highest_NQR_line_MHz": 1.39}, "F1": {"Vzz_1e21_V_per_m2": 5.4, "asymmetry": 0.03}, "F2": {"Vzz_1e21_V_per_m2": 4.16, "asymmetry": 0.17}, "F3": {"Vzz_1e21_V_per_m2": 4.3, "asymmetry": 0.08}, "F4": {"Vzz_1e21_V_per_m2": 4.97, "asymmetry": 0.41}, "F5": {"Vzz_1e21_V_per_m2": 4.24, "asymmetry": 0.1}, "F6": {"Vzz_1e21_V_per_m2": 5.35, "asymmetry": 0.24}}}, "ground_state": {"method": "r²SCAN", "program": "dft", "energy_above_hull_meV_per_atom": 0, "magnetic_order": "none"}, "notes_on_the_results": {"notes": ["Where the asymmetry is near 1, Vzz's sign and axis say little."]}, "run_times": {"this_property": ["r²SCAN single point with electric field gradients (72 atoms, 36 k-points): 52 s on 16 vCPUs (Intel Xeon)."]}}